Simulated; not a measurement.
{"formula": "Cs2LiMn(CN)6", "space_group": "Fm-3m", "property": "Bader charges", "method": {"name": "r²SCAN, with Bader's analysis of the density", "program": "our DFT code", "known_error": "In our tests on over 100 crystals, our DFT code's and VASP's mean charges of an element differed by 0.01 e in the median, and by about 0.3 e at most, in perchlorates, where our DFT code's match a calculation with all the electrons."}, "notes": ["A Bader charge is not an oxidation state: in a salt it's usually smaller, and in an alloy it also counts how the atoms share the space.", "Our own script averages the atoms' charges, and gives any maximum of the density on a bond between two like atoms of a non-metal or metalloid to those atoms.", "The remaining notes are on the crystal's structure and ground state.", "r²SCAN can choose the wrong magnetic order, or give one to a crystal that really has none."], "caution": "The crystal's structure or ground state is in some doubt; see the notes after the results.", "structure": {"cell": {"a": 10.624}, "sites": [["Cs", "8c", 0.25, 0.25, 0.25], ["Li", "4a", 0, 0, 0], ["Mn", "4b", 0.5, 0.5, 0.5], ["C", "24e", 0.3154, 0, 0], ["N", "24e", 0.2058, 0, 0]], "relaxed_in": "r²SCAN", "starting_structure": "a measured one from the Crystallography Open Database"}, "values": {"mean_charges_e": {"Cs": 0.92, "Li": 0.92, "Mn": 1.43, "C": 0.74, "N": -1.44}, "mean_basin_volumes_Å3": {"Cs": 41.4, "Li": 3.1, "Mn": 7.8, "C": 11.5, "N": 22.1}}, "ground_state": {"method": "r²SCAN", "program": "our DFT code", "energy_above_hull_meV_per_atom": 164, "magnetic_order": "antiferromagnetic"}, "notes_on_the_results": {"notes": ["The remaining notes are on the crystal's structure and ground state.", "In its magnetic order, a distortion strains the crystal by up to 0.2% and shifts atoms by up to 0.02 Å, which is averaged out in the structure that is given.", "Without a U, the gap in r²SCAN of a compound with moments on an open d shell can be several times too narrow."]}, "run_times": {"this_property": ["Our DFT code, r²SCAN single point with Bader charges (32 atoms, 64 k-points, spin-polarised): 68 s on 16 vCPUs (AMD EPYC)."]}}